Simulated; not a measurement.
{"material": "amorphous SiO₂/largely crystalline HfO₂ with an oxide layer of 50% Be and 50% Mg, at 10.9×10¹⁴ cations/cm²", "family": "thinner and thicker dipole layers between amorphous silica and largely crystalline hafnia", "design": {"dopant": "Be", "codopant": "Mg", "share": 50, "cations": 12}, "added_cations_1e14_per_cm2": {"Be": 5.44, "Mg": 5.44}, "method": "Learned potentials made this structure. NEP89 quenched the two films, and PET-MAD relaxed them, and then, with every mass set to 25 u, melted the middle of the stack at 5000 K, held it at 3200 K for 4.5 ps, cooled it to 1400 K in 9 ps and then to 100 K, and relaxed it. r²SCAN at 500 eV (PAW, Γ point, dipole correction) then relaxed it for up to 12 steps, towards 0.12 eV/Å. Atoms tagged 0 stayed where the potentials put them, and those tagged 2 moved as one body. The undoped stacks' and crystalline oxides' values were calculated beforehand in the DFT code, with the same PAW files. A threshold shift is the vacuum step of a blank, which is the same stack with a layer of HfO₂, less this stack's. The blank's layer has as many cations as this one. What HSE06 adds to the blank is taken from a blank with eight. No cell was tested for whether bonds still join the silica to the hafnia.", "check_against_measurements": "At this dose the method failed its check. With La, Al and Y, mean shifts from the blank were 0.37 V off, where predicting no shift gives 0.29, though the three came out in the measured order. From the stack with no layer, which wasn't the check's zero, they were 0.20 V off. The measured values were interpolated or scaled from other doses, and the other elements and quantities are unchecked at this one. No measured shift was compared for Be. Measured with Mg alone, in other stacks: −0.2 V (Ritzenthaler et al., ICICDT 2015) and −0.5 V (Sato et al., VLSI Symposium 2008), both at unknown doses.", "limits": "There is no silicon channel, gate metal or fixed charge, and the layer was put at the interface by hand. The potentials have no explicit long-range electrostatics. PET-MAD's energies favour large dipoles more than r²SCAN's do, so it probably exaggerates differences between layers. The slab's free faces can set its gap. The melt's height is fixed by an assumed volume for each oxide, which the added thickness mostly repeats.", "note": "This is one small glass. Its step scatters from glass to glass by 0.6 to 1.2 V, depending on the layer, so only the mean of many is a prediction. A state's shares are as the DFT code divides it among the atoms, and another division would give other shares.", "zero_of_the_shifts": "The blank only adds HfO₂ to HfO₂, which should shift nothing, yet its vacuum step lies 0.41 ± 0.05 V from that of the stack with no layer, for an unknown cause. So the zero of these shifts is unsure by about that much, and those from the blank were mostly more negative than the measured ones. This layer's mean shift is negative from the blank and positive from the stack with no layer, so the calculation doesn't show which way it moves a threshold.", "threshold_shift_of_all_cells_V": {"mean": -0.399, "standard_error": 0.084, "cells": 128, "mean_from_the_stack_with_no_layer": 0.011}, "r2SCAN": {"vacuum_step_hafnia_less_silica_eV": -1.464, "slab_gap_eV": 3.778, "highest_filled_state_shares": {"Si": 0.03, "O": 0.95, "Hf": 0.0, "Be": 0.0, "Mg": 0.02}, "lowest_empty_state_shares": {"Si": 0.0, "O": 0.4, "Hf": 0.59, "Be": 0.0, "Mg": 0.01}, "threshold_shift_V": -0.26, "largest_force_left_eV_per_angstrom": 0.09, "dopants": {"Be": {"effective_coordination_number": 3.29, "oxygen_bond_angstrom": 1.581, "share_of_its_oxygens_on_Si": 0.5, "share_of_its_oxygens_on_Hf": 0.62}, "Mg": {"effective_coordination_number": 4.09, "oxygen_bond_angstrom": 2.005, "share_of_its_oxygens_on_Si": 0.42, "share_of_its_oxygens_on_Hf": 0.67}}, "Si_O_Si_bridges": 40, "oxygens_on_one_Si": 16, "O_O_bonds": 0}, "structure_from_the_learned_potentials": {"cell_angstrom": [10.5, 10.5, 29.0], "elements": "Si Si O O Si O O Si O Si Si Si O O O O Si Si O O O O Si O O O O O Si O Si O O O O O Si O Si O Si O O O O O O O O O Si O Si Si Si Si O Si O O O O O Si Si O O O O O O Si O O O O O O Hf O O O O O Hf O O Hf O Hf O O Hf O O O Hf Hf O Hf Hf O O Hf O O O O Hf Hf O Hf Hf Hf O O O O Hf O O O O O O O Hf O Hf Hf O O Hf O O O O Hf Hf Hf O Hf O O Be O Be Be O Be Mg Mg O Mg O Be O Be O Mg Mg Mg O O O O O O", "tags": "100111101110010111010010101001011010100111000111111010001110000100111010112212212112222221111121121222211212222121211112221111112122212121211122111111111111111111111111", "positions_angstrom": [[4.052, 4.448, 14.122], [10.06, 7.42, 6.571], [2.42, 7.739, 7.71], [3.695, 8.053, 10.055], [9.299, 9.458, 13.848], [0.548, 3.547, 9.576], [6.436, 3.858, 10.719], [6.4, 3.985, 7.118], [6.742, 0.495, 11.271], [2.699, 1.243, 12.169], [7.779, 3.626, 9.848], [7.18, 6.887, 6.265], [9.618, 8.591, 7.623], [4.308, 1.109, 11.85], [2.889, 2.609, 8.634], [0.433, 9.408, 10.015], [1.501, 4.084, 12.715], [8.846, 4.092, 12.637], [6.654, 5.325, 6.175], [1.446, 5.402, 11.77], [2.307, 5.9, 5.914], [6.117, 7.909, 5.534], [5.259, 4.832, 11.21], [0.992, 3.598, 7.108], [4.037, 4.444, 10.26], [8.722, 7.001, 5.706], [10.013, 7.023, 10.491], [6.251, 1.048, 8.682], [8.091, 9.01, 7.988], [5.578, 6.439, 11.096], [3.432, 8.661, 8.56], [1.992, 0.664, 10.858], [3.292, 8.365, 14.756], [0.709, 1.144, 8.555], [8.031, 2.838, 13.232], [4.889, 4.062, 7.687], [8.181, 5.294, 15.154], [2.571, 5.163, 8.388], [4.986, 8.916, 6.16], [1.288, 8.128, 12.177], [1.453, 0.052, 9.49], [7.831, 9.24, 14.646], [0.806, 8.001, 5.667], [0.138, 6.085, 7.332], [6.625, 2.439, 6.537], [6.008, 7.697, 15.982], [8.235, 2.067, 9.814], [8.287, 5.38, 13.48], [10.425, 3.733, 13.07], [8.829, 4.352, 10.971], [4.552, 7.679, 11.378], [2.778, 10.134, 8.553], [10.453, 8.355, 11.193], [1.266, 2.675, 8.443], [3.678, 4.028, 8.754], [6.469, 0.862, 7.057], [3.536, 7.012, 12.51], [5.512, 0.109, 12.23], [5.967, 0.494, 13.721], [7.447, 4.266, 8.317], [7.717, 10.283, 7.001], [4.834, 8.659, 7.766], [3.55, 8.438, 5.473], [7.352, 0.682, 9.816], [1.484, 5.181, 7.162], [7.299, 7.582, 7.751], [2.289, 2.819, 12.156], [7.998, 9.724, 9.449], [9.357, 8.915, 12.311], [5.354, 0.035, 6.132], [5.195, 9.004, 12.036], [2.321, 7.546, 6.095], [2.578, 0.937, 19.708], [7.82, 2.731, 17.9], [3.669, 4.38, 23.476], [6.114, 7.874, 23.524], [8.065, 0.937, 19.761], [6.434, 6.122, 21.712], [7.551, 0.874, 21.992], [1.793, 8.392, 17.143], [3.713, 6.119, 21.515], [2.344, 0.5, 13.516], [9.828, 7.703, 18.375], [8.968, 9.622, 21.515], [7.552, 4.374, 21.998], [8.922, 7.875, 23.472], [3.668, 0.875, 23.467], [2.302, 7.872, 21.993], [6.109, 0.87, 23.516], [9.306, 2.085, 15.013], [0.271, 1.55, 16.195], [7.553, 9.633, 17.867], [8.905, 9.556, 19.329], [2.42, 4.529, 14.005], [8.916, 0.876, 23.468], [3.018, 0.298, 16.817], [0.077, 7.493, 16.497], [10.216, 6.122, 23.101], [7.521, 6.108, 18.01], [2.303, 4.374, 21.998], [4.967, 9.62, 23.095], [6.433, 2.624, 21.709], [1.188, 9.623, 21.714], [6.64, 0.992, 17.792], [6.677, 4.994, 15.768], [6.113, 4.369, 23.527], [7.513, 1.382, 15.612], [8.961, 2.628, 21.515], [4.965, 6.121, 23.103], [2.299, 0.874, 21.996], [3.712, 2.63, 21.517], [8.856, 6.215, 19.408], [7.554, 7.872, 21.997], [3.954, 2.497, 19.296], [1.184, 6.122, 21.706], [0.049, 10.277, 18.647], [2.657, 7.869, 19.869], [0.518, 5.624, 16.586], [9.081, 2.812, 19.442], [8.92, 4.38, 23.473], [3.716, 9.62, 21.511], [1.182, 2.623, 21.706], [7.702, 7.903, 19.928], [5.108, 4.251, 19.587], [2.574, 4.31, 19.824], [10.225, 4.77, 19.267], [1.321, 0.981, 17.786], [5.279, 2.652, 17.522], [10.215, 9.622, 23.102], [1.276, 4.398, 18.041], [0.864, 7.87, 23.523], [0.858, 0.874, 23.525], [4.964, 2.623, 23.102], [0.355, 2.541, 18.67], [0.863, 4.37, 23.523], [7.751, 4.378, 19.876], [3.672, 7.873, 23.466], [3.872, 5.934, 19.378], [10.214, 2.623, 23.1], [6.44, 4.369, 18.026], [5.213, 0.824, 19.236], [4.058, 9.131, 16.457], [6.438, 9.621, 21.704], [8.962, 6.124, 21.515], [7.415, 7.929, 15.374], [5.569, 10.499, 16.235], [3.788, 7.124, 14.091], [6.747, 0.036, 15.026], [4.994, 5.811, 17.597], [2.102, 7.644, 18.451], [1.747, 9.24, 13.826], [6.5, 7.864, 17.99], [4.566, 3.095, 14.812], [0.113, 5.257, 10.221], [2.36, 6.12, 18.16], [5.5, 6.145, 16.044], [2.658, 2.843, 17.608], [2.009, 6.8, 12.085], [4.918, 4.425, 12.733], [6.316, 2.428, 14.105], [3.915, 1.966, 16.226], [3.884, 9.781, 19.593], [9.599, 0.522, 13.813], [4.626, 8.49, 18.27], [10.494, 8.71, 14.761], [8.584, 6.854, 15.585], [9.074, 4.036, 15.588], [4.389, 5.892, 14.84]]}, "structure_after_r2SCAN": {"cell_angstrom": [10.5, 10.5, 29.0], "elements": "Si Si O O Si O O Si O Si Si Si O O O O Si Si O O O O Si O O O O O Si O Si O O O O O Si O Si O Si O O O O O O O O O Si O Si Si Si Si O Si O O O O O Si Si O O O O O O Si O O O O O O Hf O O O O O Hf O O Hf O Hf O O Hf O O O Hf Hf O Hf Hf O O Hf O O O O Hf Hf O Hf Hf Hf O O O O Hf O O O O O O O Hf O Hf Hf O O Hf O O O O Hf Hf Hf O Hf O O Be O Be Be O Be Mg Mg O Mg O Be O Be O Mg Mg Mg O O O O O O", "tags": "100111101110010111010010101001011010100111000111111010001110000100111010112212212112222221111121121222211212222121211112221111112122212121211122111111111111111111111111", "positions_angstrom": [[4.152, 4.502, 14.02], [10.06, 7.42, 6.571], [2.42, 7.739, 7.71], [3.711, 8.043, 10.036], [9.393, 9.587, 13.708], [0.572, 3.545, 9.582], [6.502, 3.828, 10.686], [6.4, 3.985, 7.118], [6.841, 0.565, 11.254], [2.783, 1.273, 12.073], [7.837, 3.622, 9.802], [7.18, 6.887, 6.265], [9.618, 8.591, 7.623], [4.355, 1.055, 11.661], [2.889, 2.609, 8.634], [0.46, 9.369, 9.922], [1.626, 4.117, 12.557], [8.969, 4.143, 12.507], [6.654, 5.325, 6.175], [1.573, 5.438, 11.619], [2.307, 5.9, 5.914], [6.117, 7.909, 5.534], [5.355, 4.856, 11.128], [0.992, 3.598, 7.108], [4.096, 4.47, 10.23], [8.722, 7.001, 5.706], [10.022, 7.018, 10.462], [6.251, 1.048, 8.682], [8.091, 9.01, 7.988], [5.683, 6.458, 10.976], [3.432, 8.661, 8.56], [1.946, 0.632, 10.871], [3.438, 8.456, 14.586], [0.709, 1.144, 8.555], [8.132, 2.917, 13.111], [4.889, 4.062, 7.687], [8.333, 5.397, 14.971], [2.571, 5.163, 8.388], [4.986, 8.916, 6.16], [1.354, 8.141, 12.09], [1.456, 0.048, 9.472], [7.935, 9.361, 14.505], [0.806, 8.001, 5.667], [0.138, 6.085, 7.332], [6.625, 2.439, 6.537], [6.136, 7.795, 15.78], [8.305, 2.07, 9.724], [8.445, 5.465, 13.306], [10.549, 3.767, 12.908], [8.897, 4.384, 10.856], [4.656, 7.685, 11.298], [2.778, 10.134, 8.553], [10.497, 8.355, 11.126], [1.266, 2.675, 8.443], [3.678, 4.028, 8.754], [6.469, 0.862, 7.057], [3.634, 7.024, 12.417], [5.58, 0.126, 12.142], [5.98, 0.554, 13.635], [7.447, 4.266, 8.317], [7.717, 10.283, 7.001], [4.834, 8.659, 7.766], [3.55, 8.438, 5.473], [7.403, 0.705, 9.778], [1.484, 5.181, 7.162], [7.299, 7.582, 7.751], [2.429, 2.858, 12.001], [8.011, 9.725, 9.442], [9.414, 8.983, 12.202], [5.354, 0.035, 6.132], [5.324, 9.01, 11.932], [2.321, 7.546, 6.095], [2.762, 1.13, 19.525], [8.008, 2.892, 17.676], [3.882, 4.567, 23.246], [6.328, 8.062, 23.294], [8.257, 1.101, 19.521], [6.647, 6.31, 21.482], [7.764, 1.062, 21.762], [1.962, 8.497, 16.909], [3.926, 6.306, 21.285], [2.489, 0.602, 13.474], [10.014, 7.835, 18.138], [9.181, 9.809, 21.285], [7.765, 4.561, 21.768], [9.135, 8.062, 23.242], [3.881, 1.062, 23.237], [2.516, 8.059, 21.763], [6.323, 1.057, 23.286], [9.416, 2.177, 14.878], [0.355, 1.584, 16.056], [7.78, 9.792, 17.628], [9.107, 9.719, 19.114], [2.525, 4.559, 13.861], [9.129, 1.064, 23.238], [3.199, 0.362, 16.748], [0.249, 7.591, 16.27], [10.429, 6.309, 22.871], [7.654, 6.274, 17.804], [2.516, 4.561, 21.768], [5.181, 9.808, 22.865], [6.646, 2.812, 21.479], [1.401, 9.81, 21.484], [6.827, 1.139, 17.63], [6.824, 5.106, 15.567], [6.326, 4.557, 23.297], [7.611, 1.479, 15.452], [9.175, 2.815, 21.285], [5.178, 6.308, 22.873], [2.513, 1.062, 21.766], [3.926, 2.818, 21.287], [9.02, 6.373, 19.176], [7.767, 8.059, 21.767], [4.132, 2.679, 19.091], [1.397, 6.309, 21.476], [0.316, 10.37, 18.547], [2.783, 8.067, 19.653], [0.733, 5.736, 16.308], [9.268, 2.996, 19.209], [9.133, 4.567, 23.243], [3.929, 9.807, 21.281], [1.396, 2.81, 21.476], [7.902, 8.081, 19.7], [5.29, 4.438, 19.397], [2.76, 4.469, 19.587], [10.377, 4.929, 18.973], [1.491, 1.109, 17.622], [5.457, 2.786, 17.35], [10.428, 9.809, 22.872], [1.472, 4.538, 17.806], [1.078, 8.057, 23.293], [1.072, 1.062, 23.295], [5.178, 2.81, 22.872], [0.545, 2.694, 18.471], [1.076, 4.558, 23.293], [7.935, 4.549, 19.652], [3.885, 8.06, 23.236], [4.046, 6.139, 19.134], [10.427, 2.81, 22.87], [6.6, 4.511, 17.832], [5.39, 0.975, 19.056], [4.193, 9.183, 16.305], [6.652, 9.808, 21.474], [9.175, 6.312, 21.285], [7.544, 8.018, 15.177], [5.691, 10.59, 16.128], [3.89, 7.175, 13.976], [6.833, 0.122, 14.91], [5.118, 5.902, 17.366], [2.198, 7.803, 18.262], [1.872, 9.328, 13.688], [6.709, 8.052, 17.785], [4.684, 3.152, 14.691], [0.175, 5.298, 10.126], [2.486, 6.289, 17.978], [5.638, 6.238, 15.857], [2.836, 2.965, 17.385], [2.113, 6.836, 11.956], [5.046, 4.488, 12.658], [6.42, 2.498, 13.949], [4.108, 1.985, 16.083], [4.049, 9.954, 19.36], [9.691, 0.648, 13.633], [4.806, 8.544, 18.121], [10.606, 8.861, 14.6], [8.728, 6.96, 15.388], [9.232, 4.146, 15.419], [4.47, 5.951, 14.732]]}, "run_times": ["melt and quench of 2 cells with the learned potential PET-MAD, 64 runs (168 atoms): 2,767 to 6,503 s each on 4 vCPUs (AMD EPYC, Intel Xeon).", "r²SCAN relaxation, 128 runs (168 atoms): 121 to 727 s each on 16 vCPUs (AMD EPYC, Intel Xeon).", "HSE06 single point, 4 runs (168 atoms): 395 to 955 s each on 16 vCPUs (AMD EPYC, Intel Xeon)."]}